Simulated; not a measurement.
{"formula": "Ba8IrPdPt2", "space_group": "Cmmm", "property": "plasma frequency and Fermi velocity", "method": {"name": "r²SCAN", "program": "The DFT code and BoltzTraP2 26.3.1", "known_error": "In our tests on 28 metals, its plasma frequencies missed the measured ones by 13% in the median and were mostly too high, most of all in the magnets Fe and FeSn, at 1.7 and 2.6 times the measured."}, "notes": ["BoltzTraP2 interpolated the bands from 316 irreducible k-points. The sums over the Fermi surface are at 300 K, without spin–orbit coupling. The plasma frequency is Drude's, unscreened. All electrons are taken to have one mean free path λ, which isn't calculated. Correlations that make electrons heavier are left out."], "structure": {"cell": {"a": 10.567, "b": 10.579, "c": 9.262}, "sites": [["Ba", "4g", 0.2933, 0, 0], ["Ba", "4h", 0.3035, 0, 0.5], ["Ba", "8n", 0, 0.1984, 0.2407], ["Ir", "2a", 0, 0, 0], ["Pd", "2d", 0, 0, 0.5], ["Pt", "4l", 0, 0.5, 0.2486]], "relaxed_in": "r²SCAN", "starting_structure": "a calculated one from the Alexandria database"}, "values": {"plasma_frequency_eV": 1.91, "rms_fermi_velocity_1e5_m_per_s": 3.86, "resistivity_times_mean_free_path_1e-16_ohm_m2": 54.5, "lowest_plasma_frequency_eV": 1.9, "highest_plasma_frequency_eV": 1.92, "resistivity_times_mean_free_path_along_best_axis_1e-16_ohm_m2": 50.6, "resistivity_times_mean_free_path_along_worst_axis_1e-16_ohm_m2": 62.2}, "ground_state": {"method": "r²SCAN", "program": "dft", "energy_above_hull_meV_per_atom": 18, "magnetic_order": "none"}, "notes_on_the_results": {"notes": ["The plasma frequency is 1.92 eV along b, 1.91 along a and 1.90 along c, with a root mean square of 1.91. On their own k-mesh, these sums have 0.40 states per eV and atom at the Fermi level.", "The resistivity times λ is 50.6 × 10⁻¹⁶ Ω m² along b, 52.0 along a and 62.2 along c, with a harmonic mean of 54.5.", "The remaining notes are on the crystal's structure and ground state.", "The crystal's relaxation began in space group P2/m with 12 atoms in the primitive cell, and ended within 0.03 Å of the higher symmetry of space group Cmmm."]}, "run_times": {"this_property": ["r²SCAN single point with band energies, 5 runs (12 atoms, 96 k-points): from 17 s (bands at 52 k-points) to 44 s (bands at 320 k-points) on 16 vCPUs (AMD EPYC), summing to 2.9 min.", "BoltzTraP2, band interpolation and Boltzmann transport, 3 runs (12 atoms, 6 bands): from 2 s (52 irreducible k-points) to 2 s (316 irreducible k-points) on 4 vCPUs (Intel Xeon), summing to 6 s.", "Together these used 46 vCPU-minutes."]}}